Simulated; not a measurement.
{"formula": "NiAu2Zn", "space_group": "Fm-3m", "property": "orbital make-up of the electronic states", "method": {"name": "r²SCAN, with Löwdin's projections of the states", "program": "our DFT code", "known_error": "In our tests on 61 crystals, our DFT code and VASP agreed within 0.05 eV on a centre and 1 point on a share nine times in ten, but another choice of orbitals often changes a share by 10 to 60% of itself, and typically moves a centre by 0.1 eV, or by 0.3 for an early metal's d and 0.7 for a metal's p."}, "notes": ["Our DFT code projects the states on free atoms' orbitals, made orthogonal by Löwdin's method, and our own script averages over energy, so counts and shares are approximate.", "A shell's centre is the mean energy of the middle 80% of its filled states, over all its element's atoms, and its marks are the means around their 10% and 90% points. Its count includes its share of the bonds, so a formally empty shell has one too.", "In our tests against measurement (in arXiv:1505.05245 and arXiv:2007.11150), r²SCAN put the d states of Zn and Cd 1.6 to 3.2 eV too high.", "Energies are from the Fermi level, and states are counted down to −12 eV, or −17 for Zn 3d. A shell may have gaps between its marks, so its centre is a mean and needn't be a level. Weight in a distant band can pull a mark far out, and the centre too.", "Densities of states are of both spins, and are converged to about 5%, except beside narrow peaks and in dips. Those at the Fermi level are averaged over about 0.1 eV, so beside a steep edge they take in its tail.", "These states are calculated without spin–orbit coupling, which would split Au 5d."], "caution": "Some of these results are doubtful; see the notes after them.", "values": {"filled_shells": {"Ni 3d": {"electrons_per_atom": 9.0, "centre_eV": -1.08, "lower_mark_eV": -3.1, "upper_mark_eV": -0.5}, "Au 5d": {"electrons_per_atom": 9.8, "centre_eV": -4.92, "lower_mark_eV": -6.8, "upper_mark_eV": -3.0}, "Zn 3d": {"electrons_per_atom": 10.0, "centre_eV": -7.74, "lower_mark_eV": -8.0, "upper_mark_eV": -6.4}}, "states_at_the_fermi_level_per_eV_per_atom": 0.44, "mean_states_per_eV_per_atom_in_ranges_from_the_fermi_level": {"−1.5 to 0 eV": 1.48, "−0.3 to 0 eV": 0.5, "0 to 0.3 eV": 0.4, "0 to 1.5 eV": 0.32}, "shares_at_the_fermi_level_percent": {"Ni 3d": 50, "Au 5d": 10, "the rest": 40}, "states_at_the_fermi_level_per_eV_per_atom_of_its_element": {"Ni 3d": 0.87, "Au 5d": 0.087, "Zn 3d": 0.008}}, "structure": {"cell": {"a": 6.164}, "sites": [["Ni", "4a", 0, 0, 0], ["Au", "8c", 0.25, 0.25, 0.25], ["Zn", "4b", 0.5, 0.5, 0.5]], "relaxed_in": "r²SCAN", "starting_structure": "a calculated one from the Alexandria database"}, "ground_state": {"method": "r²SCAN", "program": "our DFT code", "energy_above_hull_meV_per_atom": 55, "magnetic_order": "none"}, "notes_on_the_results": {"notes": ["Within 1.5 eV of the Fermi level the density of states, per eV and atom and averaged over about 0.1 eV, is highest (3.51) at −0.90 eV. It stays above half of that from −1.18 to −0.73 eV. Within 1.5 eV of the Fermi level it is lowest (0.25) at the upper end of that range.", "The rest of the states lies in shells that aren't named, such as most elements' outer s, or in no orbital, as between the atoms. At the Fermi level it is so large that the named shells are a poor description. Most metals' empty p shells aren't projected on, so their neighbours' counts and shares take in part of that weight.", "The remaining notes are on the crystal's structure and ground state.", "Another structure of this formula, one built by analogy in space group P4/mmm, lies 33 meV per atom below the crystal."]}, "run_times": {"this_property": ["Our DFT code, r²SCAN single point with density of states (4 atoms, 10×10×10 k-mesh, 18×18×18 k-mesh for the density of states): 26 s on 4 vCPUs (Intel Xeon)."]}}